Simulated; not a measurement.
{"step": "SiH2I2* → SiH2I* + I*", "covered_by": "Cl*, 14 in the cell, or 8.8 a nm²", "face": "MnP-type RhSi(011)", "about": "Part of a network of reactions for the thermal atomic layer deposition of RhSi on itself. The slab was cut from the crystal at rev-vdW-DF2's lattice (a = 5.570, b = 3.107, c = 6.393 Å), and is 7.0 Å thick, with its lowest 50% of atoms held and Si outermost. In rev-vdW-DF2 it had the lowest surface energy of 38 endings of 9 low-index faces that aren't polar, each in its smallest cell, at chemical potentials midway between those of the film's equilibria with its two neighbouring solids. In rev-vdW-DF2's tests of this slab with Cl, CO and an adatom, a finer k-mesh than the energies' moved an energy of adsorption by up to 0.02 eV (1.2%), and more held layers by 0.05 eV (3.8%), where the percentages are of those energies' mean size. The film is taken to be this form of the crystal, though it may grow in another, or be amorphous.", "method": "Plane-wave PAW DFT in our DFT code. rev-vdW-DF2 made the structures and vibrations, from starts that learned potentials proposed, and r²SCAN+rVV10, optB88-vdW and RPBE are single points on those structures. optB88-vdW is close kin to rev-vdW-DF2, so their agreement shows little. RPBE has no dispersion, so it binds large fragments too weakly, to the slab and to each other. A star marks what is adsorbed. Energies are electronic, with no zero-point energy unless they say so. PET-MAD ran with D3 dispersion. The slab is Rh48Si48, with its lowest 48 atoms held, in a cell of 1.58 nm² by 25 Å, with a dipole correction. Its k-mesh is 2×2 shifted for structures and 2×2 shifted for energies, which are extrapolated from a Gaussian smearing of 0.2 eV. Each energy had a search for lower electronic states. rev-vdW-DF2's also tested for a magnet, and the other methods have spin only where it found one. In a bond or a structure the slab's atoms are marked (s) and the layer's (l), and z is from the slab's highest atom under the layer alone. Atoms count as bonded within 1.22 times the sum of their covalent radii plus 0.1 Å, and hollows of different stacking aren't told apart. Wavenumbers are with the slab held still, so by the reduced mass the stretch of a bond to one of its atoms is too low, by up to about half where that atom is much the lighter. The layer is held still too, so the stretch of a heavy atom's bond to one of its light atoms can be several times too low. The layer's copies are spectators, and whatever the equation names is added to them. Every structure has that same count, which stay whole on the slab but are arranged anew, and its energy is taken against the layer alone, as its own search arranged it, which needn't be the lowest way. What is added can squeeze the spectators into the rest of a small cell, which can cost more than on a wide face at this coverage. Only a metal atom that is added, bare or in a complex, may bond to spectators, and not if one of its ligands is their like. Any other bond to one counts as another species, and so as another step. Whether such a layer would form, or last at a process's temperature, isn't tested here. Each reactant and product is at its lowest found, in a cell of its own with the whole layer. But SiH2I2* was sought by landing the free molecule, so a lower form may lie behind a barrier. A path may pass through such a form, and the values still count from the given one.", "the_layer_alone_in_rev-vdW-DF2": {"copies_by_their_bonds": {"Cl to 1 Si": 8, "Cl to 2 Rh": 6}}, "search": "The learned potential PET-MAD began 18 scans and 40 guesses with the bonds half made, tried tops in 80 further arrangements of the spectators, and refined the lowest. DFT tried 2 of its lowest paths, and a lower one may exist. Moves between sites, of the spectators too, are taken to be faster than the step.", "known_errors": ["Against 15 barriers of small molecules on Ru, Rh, Ir and NiAl, derived from measurements (three are those of functionals that match molecular beams, one of them RPBE), the mean absolute error was 0.41 eV (46% of the mean size) in rev-vdW-DF2, 0.50 (55%) in r²SCAN+rVV10, 0.35 (39%) in optB88-vdW and 0.16 (18%) in RPBE. On average rev-vdW-DF2 put the 7 from the gas 0.56 eV (77%) too low, the 5 splittings on the surface 0.29 eV (31%) too low and the 3 recombinations 0.28 eV (22%) too high. In rev-vdW-DF2, 29 differences between them of over 0.2 eV (0.87 on average) were 58% off, and 86% had the right sign. So rev-vdW-DF2 missed our pass mark (0.2 eV and 25%, with differences under 50% off and 85% right in sign). RPBE met it. Trends between faces are barely tested. No measured case had a halogen, a precursor or a large ligand, or was on Mo or a silicide.", "That check is of clean faces. Among spectators only two values were checked, water's binding among O on Ru and CO's barrier to burning among O on Rh (with 0.44 of a layer, against the measured 0.5), and the mean absolute error was 0.18 eV (20% of the mean size) in rev-vdW-DF2, 0.33 (37%) in r²SCAN+rVV10, 0.18 (21%) in optB88-vdW and 0.27 (30%) in RPBE. These are too few for a pass.", "A lower arrangement may exist. A fragment that is no step's reactant has seldom had such a start.", "Of 161 random states and tops on covered faces, a search twice as long from another seed found one lower by over 0.1 eV for 29 (18%), by 1.12 eV at most, and only a higher one for 25. It found one for 1 of the 2 that had none.", "In 14 random cases with no spin in the narrower cells, VASP's r²SCAN+rVV10 gave the saddles' heights over their two ends within 0.008 eV of this program's on average (1.0% of their mean size), and 0.04 eV at worst."], "outcome": "The top is a saddle that was converged on DFT's forces, with a negative curvature along its mode. DFT relaxations from its two sides gave the structures before and after it. Those could stop at 0.05 eV/Å, so either may be a shelf and no true minimum.", "top_above_the_reactants_eV": {"covered": {"rev-vdW-DF2": 0.91, "r²SCAN+rVV10": 0.99, "optB88-vdW": 0.83, "RPBE": 0.93, "range": "0.16 eV, 17% of their mean size (0.16 eV without RPBE)"}, "clean": {"rev-vdW-DF2": 0.47, "r²SCAN+rVV10": 0.56, "optB88-vdW": 0.48, "RPBE": 0.63}}, "top_above_the_free_molecule_eV": {"covered": {"rev-vdW-DF2": 0.19, "r²SCAN+rVV10": 0.23, "optB88-vdW": 0.3, "RPBE": 2.4, "range": "2.21 eV, 283% of their mean size (0.11 eV without RPBE)", "signs": "agree"}, "clean": {"rev-vdW-DF2": -0.3, "r²SCAN+rVV10": -0.27, "optB88-vdW": -0.35, "RPBE": 0.92}}, "top_above_the_products_eV": {"covered": {"rev-vdW-DF2": 1.86, "r²SCAN+rVV10": 1.97, "optB88-vdW": 1.7, "RPBE": 1.37, "range": "0.60 eV, 35% of their mean size (0.27 eV without RPBE)"}, "clean": {"rev-vdW-DF2": 2.12, "r²SCAN+rVV10": 2.31, "optB88-vdW": 1.98, "RPBE": 2.02}}, "reaction_energy_eV": {"covered": {"rev-vdW-DF2": -0.95, "r²SCAN+rVV10": -0.98, "optB88-vdW": -0.88, "RPBE": -0.44, "range": "0.54 eV, 66% of their mean size (0.10 eV without RPBE)", "signs": "agree"}, "clean": {"rev-vdW-DF2": -1.65, "r²SCAN+rVV10": -1.75, "optB88-vdW": -1.5, "RPBE": -1.39}}, "rates": {"about": "By transition-state theory, at kT/h over the highest in free energy of the top and the two sides, with no tunnelling, diffusion or count of equivalent paths. Where two fragments meet, a constant is per site, and is to be multiplied by both coverages. The adsorbate's atoms vibrate harmonically on a rigid slab, with imaginary modes and those under 50 cm⁻¹ raised to that, which understates the entropy of what is loosely bound. They leave out the layer's own vibrations and the entropy of its arrangements.", "°C": [200, 300, 400], "forward": {"rev-vdW-DF2_zero_point_change_to_the_top_eV": 0.01, "rev-vdW-DF2_prefactor_over_the_top_at_300_°C_per_s": "6.6e+12", "log10_rate_constant_per_s": {"rev-vdW-DF2": [3.0, 4.8, 6.0], "r²SCAN+rVV10": [2.2, 4.1, 5.4], "optB88-vdW": [3.9, 5.5, 6.6], "RPBE": [2.8, 4.6, 5.9], "range": [1.7, 1.4, 1.2], "range_without_RPBE": [1.7, 1.4, 1.2]}}, "backward": {"rev-vdW-DF2_zero_point_change_to_the_top_eV": -0.01, "rev-vdW-DF2_prefactor_over_the_top_at_300_°C_per_s": "1.7e+13", "log10_rate_constant_per_s": {"rev-vdW-DF2": [-6.5, -3.0, -0.6], "r²SCAN+rVV10": [-7.6, -3.9, -1.4], "optB88-vdW": [-4.8, -1.6, 0.6], "RPBE": [-1.2, 1.3, 3.1], "range": [6.4, 5.2, 4.5], "range_without_RPBE": [2.8, 2.3, 2.0]}}, "from_the_gas": {"about": "Of an ideal gas that is trapped at every collision, and then either leaves or takes this step, on 15 sites a nm². It assumes a free way to where the path begins, which may be a ready hole in the layer, so the real chance may be orders of magnitude lower.", "collisions_per_site_and_s_at_10_Pa": [4800.0, 4400.0, 4000.0], "log10_chance_per_collision_if_the_way_in_is_free": {"rev-vdW-DF2": [-7.6, -7.1, -6.7], "r²SCAN+rVV10": [-8.0, -7.5, -7.0], "optB88-vdW": [-8.8, -8.1, -7.6], "RPBE": [-31.2, -26.6, -23.3], "range": [23.6, 19.5, 16.6], "range_without_RPBE": [1.2, 1.0, 0.9]}}}, "in_rev-vdW-DF2": {"apart": {"SiH2I2*": "I to 2 Rh; Si to 2 Rh; H to 1 Rh (×2)", "I*": "I to 2 Rh", "SiH2I*": "Si to 2 Rh; H to 1 Rh; I to 2 Rh"}, "along_the_path": {"before": {"eV_against_the_top_on_the_structures_mesh": -0.41, "parting_Si2–I5_Å": 2.57, "bonded": "I to 1 Si"}, "top": {"eV_against_the_top_on_the_structures_mesh": 0.0, "parting_Si2–I5_Å": 2.95, "bonded": "Si to 2 Rh; H to 1 Rh; I to 1 Si"}, "after": {"eV_against_the_top_on_the_structures_mesh": -0.2, "parting_Si2–I5_Å": 3.8, "bonded": "Si to 2 Rh; H to 1 Rh; I to 1 Si"}}, "at_the_top": {"bonds_to_the_slab_Å": {"Si2–Rh(s)": [2.58, 2.67], "H3–Rh(s)": [1.72], "I5–Si(s)": [2.52]}, "own_bonds_Å": {"I1–Si2": 2.62, "Si2–H3": 1.66, "Si2–H4": 1.48, "Si2–I5": 2.95}, "bader_charge_e": 0.04, "bader_charges_e": {"I1": -0.33, "Si2": 1.62, "H3": -0.41, "H4": -0.57, "I5": -0.27}, "work_function_eV": {"the_layer_alone": 6.07, "with_it": 5.95}, "wavenumbers_cm-1": "21i 37 64 71 87 136 164 199 230 421 565 754 1223 1483 2215", "to_the_nearest_spectators_Å": ["H4–Cl(l) 2.42", "I1–Cl(l) 3.45", "I5–Cl(l) 3.53"], "structure_Å": "I1 0.00 0.00 3.81; Si2 -0.38 0.95 1.39; H3 0.47 -0.41 0.96; H4 0.32 2.19 1.78; I5 -3.15 0.78 2.38; Rh(s) -1.13 1.78 -0.93; Rh(s) 0.94 -0.11 -0.67; Si(s) -3.14 0.67 -0.14; Cl(l) 1.97 3.80 1.02; Cl(l) 1.55 -2.54 2.06; Cl(l) -1.87 -2.22 1.03"}}, "notes": ["SiH2I2* is bound differently on the clean face (I to 1 Rh), so the two faces' values are of unlike states.", "In RPBE the reactant lies above the free molecule at this structure, so barriers and rates from that state mean little there."], "doubts": ["The barrier to getting through the layer from the gas has no estimate here, and may be what limits this step.", "Some of these results are doubtful; see the notes after them."], "notes_on_the_results": {"doubts": ["In rev-vdW-DF2 1 of 5 starts of SiH2I2* on the clean face didn't stay as they were. The lowest of those became SiHI2* + H*, 0.65 eV below the given state, which may be short-lived.", "On PET-MAD 15 of 112 starts of SiH2I2* on the clean face broke up, so it may split as it lands. Its state is only the lowest that stayed whole."]}, "run_times": ["a search for a fragment's layers with the learned potential PET-MAD (116 atoms): 2,883 s on 16 vCPUs (AMD EPYC).", "anneals by molecular dynamics, and relaxations with a learned potential, and not DFT (110 atoms): 41 s on one shared H100.", "relaxations with a learned potential, and not DFT (110 atoms): 1 s on one shared H100.", "rev-vdW-DF2 relaxation of a slab in our DFT code, 4 runs (110 atoms): 100 to 126 s each on 16 vCPUs (AMD EPYC).", "rev-vdW-DF2 single point on a slab in our DFT code, with a search for lower electronic states, 4 runs (110 to 115 atoms): 44 to 315 s each on 16 vCPUs (AMD EPYC, Intel Xeon).", "a search for a fragment's poses with the learned potential PET-MAD (101 atoms): 701 s on 16 vCPUs (AMD EPYC).", "a search for a step's saddles with the learned potential PET-MAD, 2 runs (101 to 115 atoms): 1,775 to 2,522 s each on 16 vCPUs (AMD EPYC, Intel Xeon).", "a search for a fragment's poses among spectators with the learned potential PET-MAD (115 atoms): 397 s on 16 vCPUs (AMD EPYC).", "rev-vdW-DF2 search for a saddle and its ends in our DFT code, with the learned potential PET-MAD choosing the steps (115 atoms): 940 s on 16 vCPUs (AMD EPYC).", "r²SCAN+rVV10 single point on a slab in our DFT code, with a search for lower electronic states, 2 runs (110 to 115 atoms): 206 to 350 s each on 16 vCPUs (Intel Xeon).", "optB88-vdW single point on a slab in our DFT code, with a search for lower electronic states, 2 runs (110 to 115 atoms): 61 to 144 s each on 16 vCPUs (Intel Xeon).", "RPBE single point on a slab in our DFT code, with a search for lower electronic states, 2 runs (110 to 115 atoms): 31 to 61 s each on 16 vCPUs (AMD EPYC, Intel Xeon).", "rev-vdW-DF2 force constants of an adsorbate by finite differences in our DFT code (115 atoms): 490 s on 16 vCPUs (AMD EPYC)."]}